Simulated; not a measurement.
{"formula": "Zr4CuInC2", "space_group": "P-6m2", "property": "electric field gradients and quadrupole couplings", "method": {"name": "r²SCAN", "program": "dft", "known_error": "In our tests on 74 crystals, 83 quadrupole couplings of various elements lay typically 10% from the measured ones, and within 25% four times in five, though small ones can be far off."}, "notes": ["The gradients are for atoms at rest. Vzz is the tensor's principal value of largest size. A coupling is the size of eQVzz/h, for the isotope's tabulated quadrupole moment Q (Stone, IAEA, INDC(NDS)-0833, 2021). A site's number counts its element's sites in the structure's order.", "Spin–orbit coupling is left out, which can move the gradients at and beside In. In our tests it moved some heavy elements' by next to nothing, and Bi's in Bi₂Se₃ by over half.", "At Zr1, Zr2, In and C, a coarser mesh of k-points may change the gradient by up to a quarter, or by 0.04 × 10²¹ V/m² where it is small."], "values": {"sites": {"Zr1": {"Vzz_1e21_V_per_m2": 4.76, "asymmetry": 0.0, "isotope": "91Zr", "quadrupole_coupling_size_MHz": 20.3, "highest_NQR_line_MHz": 6.08}, "Zr2": {"Vzz_1e21_V_per_m2": 0.61, "asymmetry": 0.0, "isotope": "91Zr", "quadrupole_coupling_size_MHz": 2.62, "highest_NQR_line_MHz": 0.785}, "Cu": {"Vzz_1e21_V_per_m2": -1.84, "asymmetry": 0.0, "Vzz_axis": "along c", "isotope": "63Cu", "quadrupole_coupling_size_MHz": 9.81, "highest_NQR_line_MHz": 4.9}, "In": {"Vzz_1e21_V_per_m2": -25.7, "asymmetry": 0.0, "isotope": "115In", "quadrupole_coupling_size_MHz": 479, "highest_NQR_line_MHz": 79.9}, "C": {"Vzz_1e21_V_per_m2": 0.15, "asymmetry": 0.0}}}, "structure": {"cell": {"a": 3.347, "c": 14.144}, "sites": [["Zr", "2g", 0, 0, 0.3224], ["Zr", "2h", "1/3", "2/3", 0.1421], ["Cu", "1a", 0, 0, 0], ["In", "1d", "1/3", "2/3", 0.5], ["C", "2i", "2/3", "1/3", 0.236]], "relaxed_in": "r²SCAN", "starting_structure": "a calculated one from the Open Quantum Materials Database"}, "ground_state": {"method": "r²SCAN", "program": "dft", "energy_above_hull_meV_per_atom": 98, "magnetic_order": "none"}, "notes_on_the_results": {"notes": ["By Löwdin's projections, Cu's d orbitals hold 9.68 electrons, and dxy + dx²−y² − (dxz + dyz)/2 − dz² is +0.03, with z along the axis of Vzz. These counts move charge from anions to cations, so they compare only between sites with like neighbours, and to about 0.03 electron. A positive imbalance makes Vzz more positive, but uneven p orbitals, which aren't counted, often outweigh it."]}, "run_times": {"this_property": ["r²SCAN single point with electric field gradients (8 atoms, 3,456 k-points): 20 s on 16 vCPUs (Intel Xeon).", "r²SCAN single point with electric field gradients (8 atoms, 1,805 k-points): 42 s on 4 vCPUs (Intel Xeon).", "r²SCAN single point (8 atoms, 900 k-points): 45 s on 4 vCPUs (Intel Xeon).", "Together these used 11 vCPU-minutes."]}}